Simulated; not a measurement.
{"formula": "Ti6VSb2", "space_group": "P-62m", "property": "relaxed structure and formation energy", "method": {"name": "r²SCAN", "program": "dft", "known_error": "On compounds other than oxides and halides in our tests, it missed measured formation enthalpies by 0.06 eV per atom and volumes by 1.6% on average. Its competing phases and elements may have used any of our builds. Put on one zero, their energies agreed within 0.13 meV per atom in nine of ten, but about one magnetic run in fifty ended in another state."}, "notes": ["A learned potential took the relaxation's first steps, and DFT finished it. No distortion of lower symmetry was looked for, except any that an order of spins or orbitals brings, so the crystal may be unstable against one.", "The values with spin–orbit coupling rest on a further run, with no atom moved and the spins started along c. All the others leave it out.", "The hull is built from a list of measured and predicted phases of these elements, in the same method. Most of those were relaxed by a learned potential and then loosely by DFT, which in a few left the potential's cell as it was.", "In our tests the cohesive energies of 22 transition metals missed by 0.4 eV per atom on average, and a compound carries its elements' errors in proportion.", "The states at the Fermi level are averaged over about 0.1 eV.", "A label such as Ti1 counts that element's sites, in the structure's order.", "The formation energy is relative to ω-Ti (lower in r²SCAN than its usual form), bcc V and rhombohedral Sb.", "Our list of phases has no other structure of this formula, so none was compared.", "r²SCAN can give a metal moments that are too large, or that the real one lacks, and can choose the wrong order."], "values": {"formation_energy_eV_per_atom": -0.331, "energy_above_hull_meV_per_atom": 63, "cohesive_energy_eV_per_atom": 4.54, "band_gap_eV": 0.0, "states_at_fermi_level_per_eV_per_atom": 0.79, "unenhanced_sommerfeld_coefficient_mJ_per_K2_per_mol_of_atoms": 1.87, "density_g_per_cm3": 5.97, "volume_Å3_per_atom": 17.99, "magnetic_order": "antiferromagnetic", "kind_of_order_is_decided_in_this_method": true, "net_moment_μB_per_formula_unit": 0.0, "formation_energy_with_spin_orbit_eV_per_atom": -0.331, "band_gap_with_spin_orbit_eV": 0.0, "states_at_fermi_level_with_spin_orbit_per_eV_per_atom": 0.79, "dimensions_of_bonding": 3, "is_polar": false, "nearest_neighbours_Å": {"Ti–V": 2.49, "Ti–Sb": 2.82}, "neighbours": {"Ti1": "1 V at 2.84 Å, 4 Sb at 2.86 Å and 6 Ti (4 at 3.04 and 2 at 3.21 Å)", "Ti2": "2 V at 2.49 Å (89° apart), 2 Sb at 2.82 Å and 8 Ti (4 at 3.04, 2 at 3.07 and 2 at 3.21 Å)", "V": "9 Ti (6 at 2.49 and 3 at 2.84 Å) [tricapped trigonal prism]", "Sb": "9 Ti (3 at 2.82 and 6 at 2.86 Å)"}, "shortest_distances_of_other_pairs_Å": {"V–V": 3.51, "Sb–Sb": 3.51}, "lowest_mixture_of_other_formulas": [{"formula": "Ti3Sb", "space_group": "Pm-3n", "share_of_atoms": 0.889, "formation_energy_eV_per_atom": -0.444, "structure_is_from": "the Materials Project"}, {"formula": "V", "share_of_atoms": 0.111}], "energy_above_that_mixture_meV_per_atom": 63}, "structure": {"cell": {"a": 7.303, "c": 3.505}, "sites": [["Ti", "3f", 0.3891, 0, 0], ["Ti", "3g", 0.7573, 0, 0.5], ["V", "1a", 0, 0, 0], ["Sb", "2d", "1/3", "2/3", 0.5]], "relaxed_in": "r²SCAN", "before_relaxation": {"source": "a calculated one from the Alexandria database", "space_group": "P-62m", "cell": {"a": 7.324, "c": 3.503}, "sites": [["Ti", "3f", 0.3865, 0, 0], ["Ti", "3g", 0.7583, 0, 0.5], ["V", "1a", 0, 0, 0], ["Sb", "2d", "1/3", "2/3", 0.5]]}}, "run_times": {"relaxation_and_ground_state": ["The learned potential PET-OMat, first guess at the structure, which DFT may not use (9 atoms): 9 s on 4 vCPUs (Intel Xeon).", "r²SCAN single point, 5 runs (9 atoms): from 12 s (396 k-points, light settings) to 49 s (686 k-points, spin-polarised) on 4 vCPUs (AMD EPYC), summing to 2.1 min.", "r²SCAN single point, 6 runs (spin-polarised): from 28 s (18 atoms, 7×7×7 k-mesh) to 1.8 min (36 atoms, 108 k-points, light settings) on 16 vCPUs (AMD EPYC), summing to 5.5 min.", "r²SCAN relaxation, 2 runs (spin-polarised, 6 steps): 19 s (9 atoms, 275 k-points) and 96 s (36 atoms, 75 k-points) on 16 vCPUs (AMD EPYC).", "r²SCAN single point with band energies (18 atoms, 7×7×7 k-mesh, bands at 84 k-points, spin-polarised): 62 s on 16 vCPUs (AMD EPYC).", "r²SCAN single point with density of states (18 atoms, 4×4×4 k-mesh, 8×8×8 k-mesh for the density of states, spin-polarised): 25 s on 16 vCPUs (AMD EPYC).", "r²SCAN+SOC single point with density of states (18 atoms, 4×4×4 k-mesh, 8×8×8 k-mesh for the density of states): 61 s on 16 vCPUs (AMD EPYC).", "Together these used 2.8 vCPU-hours."]}}